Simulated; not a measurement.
{"series": "The residual resistivity of amorphous Mo–N–O with Mo:N about 4:1", "what_changes": "the share of O", "about": "These values are gathered from the members' own records, and the series may have further members that aren't given here. A pair of members is compared in the methods that have both. The methods disagree on it if two put it in opposite orders, each by more than any stated margin, and it's otherwise too close to tell if one is within that margin. Signs are counted likewise. A percentage is null where the mean size is within the margin. Agreement between methods doesn't show that they're right.", "quantities": [{"quantity": "the residual resistivity, in µΩ·cm", "methods_and_checks": ["The Kubo–Greenwood formula on plane-wave DFT in VASP, with our own extrapolation from an added scattering rate η to none, in three glasses of about 140 atoms that a learned potential quenched, with their atoms at rest after relaxations by a learned potential and then PBEsol. The cells' scatter leaves a value unsure by several per cent or more, in all the methods alike, so close members' order is unsure. We haven't tested the size of the glass's cell, or the speed of its quench. This method missed its lab check on glasses. r²SCAN (or PBEsol, for one with moments) was off by a factor of 1.5 on average, where our limit for passing is 1.35, against the measured resistivities of 14 amorphous alloys of transition metals with Si, Al or N. It was too low for 12 of them, and sevenfold too low for the richest in Si. It also put two of Ti with Si in the wrong order, among three pairs that differ only in composition. All were of two elements, only one had N, and none had Cu, Ru, Rh, Ir, B, C, O or two transition metals."], "members": [{"member": "10.0 at.% O", "r²SCAN": 156.0, "PBEsol": 148.0, "LDA": 147.0}, {"member": "25.0 at.% O", "r²SCAN": 248.0, "PBEsol": 231.0, "LDA": 229.0}, {"member": "40.0 at.% O", "note": "Above about 300 µΩ·cm, localisation and the functionals' too small gaps matter, so the true value may be far higher.", "r²SCAN": 381.0, "PBEsol": 343.0, "LDA": 340.0}], "agreement": {"margin": 10.0, "all methods": {"on_each_member's_sign": {"agree": 3, "disagree": 0}, "on_each_pair's_order": {"agree": 3, "disagree": 0}}, "PBEsol against r²SCAN": {"on_each_member's_sign": {"agree": 3, "disagree": 0}, "on_each_pair's_order": {"agree": 3, "disagree": 0}, "mean_difference": -21.0, "mean_absolute_difference_as_percent_of_the_mean_size": 8.0, "mean_absolute_difference_in_changes_between_members_as_percent_of_their_mean_size": 13.3}, "LDA against r²SCAN": {"on_each_member's_sign": {"agree": 3, "disagree": 0}, "on_each_pair's_order": {"agree": 3, "disagree": 0}, "mean_difference": -23.0, "mean_absolute_difference_as_percent_of_the_mean_size": 8.8, "mean_absolute_difference_in_changes_between_members_as_percent_of_their_mean_size": 14.2}}}]}